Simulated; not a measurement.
{"formula": "La6AgAu", "space_group": "I4/mmm", "property": "relaxed structure and formation energy", "method": {"name": "r²SCAN", "program": "dft", "known_error": "On alloys and other crystals with few anions or none in our tests, it missed measured formation enthalpies by 0.05 eV per atom and volumes by 1.5% on average. Its competing phases and elements may have used any of our builds. Put on one zero, their energies agreed within 0.13 meV per atom in nine of ten, but about one magnetic run in fifty ended in another state."}, "notes": ["The values with spin–orbit coupling rest on a further run, with no atom moved and the spins started along c. All the others leave it out.", "The hull is built from a list of measured and predicted phases of these elements, in the same method. Most of those were relaxed by a learned potential and then loosely by DFT, which in a few left the potential's cell as it was.", "In our tests the cohesive energies of 22 transition metals missed by 0.4 eV per atom on average, and a compound carries its elements' errors in proportion.", "The states at the Fermi level are averaged over about 0.1 eV.", "A label such as La1 counts that element's sites, in the structure's order.", "The formation energy is relative to double hcp La, fcc Ag and fcc Au.", "Our list of phases has no other structure of this formula, so none was compared.", "r²SCAN can give a metal moments that are too large, or that the real one lacks, and can choose the wrong order."], "values": {"formation_energy_eV_per_atom": -0.298, "energy_above_hull_meV_per_atom": 7, "cohesive_energy_eV_per_atom": 4.03, "band_gap_eV": 0.0, "states_at_fermi_level_per_eV_per_atom": 0.92, "unenhanced_sommerfeld_coefficient_mJ_per_K2_per_mol_of_atoms": 2.17, "density_g_per_cm3": 7.19, "volume_Å3_per_atom": 32.86, "magnetic_order": "antiferromagnetic", "kind_of_order_is_decided_in_this_method": true, "net_moment_μB_per_formula_unit": 0.0, "formation_energy_with_spin_orbit_eV_per_atom": -0.303, "band_gap_with_spin_orbit_eV": 0.0, "states_at_fermi_level_with_spin_orbit_per_eV_per_atom": 0.92, "dimensions_of_bonding": 3, "is_polar": false, "nearest_neighbours_Å": {"La–Ag": 3.28, "La–Au": 3.28, "La–La": 3.71}, "neighbours": {"La1": "12 La (4 at 3.77, 4 at 3.79 and 4 at 3.82 Å) [cuboctahedron]", "La2": "2 Ag at 3.28 Å, 2 Au at 3.28 Å and 9 La at 3.71 to 3.82 Å", "Ag": "8 La at 3.28 Å [cube]", "Au": "8 La at 3.28 Å [cube]"}, "shortest_distances_of_other_pairs_Å": {"Ag–Au": 3.82}, "energy_above_that_mixture_meV_per_atom": 7}, "structure": {"cell": {"a": 5.4, "c": 18.031}, "sites": [["La", "4e", 0, 0, 0.2492], ["La", "8g", 0, 0.5, 0.1029], ["Ag", "2a", 0, 0, 0], ["Au", "2b", 0, 0, 0.5]], "relaxed_in": "r²SCAN", "before_relaxation": {"source": "a calculated one from the Alexandria database", "space_group": "I4/mmm", "cell": {"a": 5.374, "c": 17.602}, "sites": [["La", "4e", 0, 0, 0.2494], ["La", "8g", 0, 0.5, 0.1067], ["Ag", "2a", 0, 0, 0], ["Au", "2b", 0, 0, 0.5]]}}, "notes_on_the_results": {"notes": ["DFT reaches this structure both by itself and after a learned potential has taken the relaxation's first steps. No distortion of lower symmetry was looked for, except any that an order of spins or orbitals brings, so the crystal may be unstable against one."]}, "run_times": {"relaxation_and_ground_state": ["The learned potential PET-MAD, first guess at the structure, which DFT may not use (8 atoms): 12 s on 4 vCPUs (AMD EPYC).", "r²SCAN single point, 10 runs: from 9 s (8 atoms, 147 k-points, light settings) to 60 s (8 atoms, 392 k-points, spin-polarised) on 4 vCPUs (AMD EPYC), summing to 5.1 min.", "r²SCAN single point, 5 runs (16 atoms, spin-polarised): from 27 s (64 k-points, light settings) to 71 s (100 k-points, light settings) on 16 vCPUs (AMD EPYC), summing to 3.7 min.", "r²SCAN relaxation, 3 runs (spin-polarised): from 13 s (8 atoms, 147 k-points, 2 steps) to 31 s (16 atoms, 100 k-points, 5 steps) on 16 vCPUs (AMD EPYC), summing to 69 s.", "r²SCAN relaxation (8 atoms, 75 k-points, spin-polarised, 4 steps): 26 s on 4 vCPUs (AMD EPYC).", "r²SCAN single point with band energies (16 atoms, 243 k-points, bands at 66 k-points, spin-polarised): 82 s on 16 vCPUs (AMD EPYC).", "r²SCAN single point with density of states (16 atoms, 36 k-points, 288-point k-mesh for the density of states, spin-polarised): 31 s on 16 vCPUs (AMD EPYC).", "r²SCAN+SOC single point with density of states (16 atoms, 36 k-points, 288-point k-mesh for the density of states): 2.4 min on 16 vCPUs (AMD EPYC).", "Together these used 2.8 vCPU-hours."]}}